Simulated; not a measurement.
{"formula": "BiSnF7", "space_group": "P2_1/c", "property": "band gap under pressure", "method": {"name": "r²SCAN, from cells of slightly less and more volume with the shape and atoms relaxed, at 0 K", "program": "dft", "known_error": "In our tests of r²SCAN on nine mostly stiff crystals without moments, the gap's dE/d ln V was on average 1.0 eV from the measured one and its dE/dP 7 meV per GPa, though a soft crystal's error per GPa can be many times that."}, "notes": ["The slopes leave out spin–orbit coupling, which can change them.", "The remaining notes are on the crystal's structure and ground state.", "Without spin–orbit coupling, the gap in r²SCAN of a compound of Pb, Bi or Po can be far wider than the real one, as it is in PbTe and Bi₂Te₃.", "With spin–orbit coupling a gap in r²SCAN is usually too narrow, so it needn't be nearer the real one than the gap without."], "caution": "Some of these results are doubtful; see the notes after them.", "structure": {"cell": {"a": 9.154, "b": 5.619, "c": 12.293, "beta": 118.03}, "sites": [["Bi", "4e", 0.1849, 0.24, 0.2628], ["Sn", "4e", 0.2719, 0.7429, 0.0413], ["F", "4e", 0.0273, 0.7424, 0.9449], ["F", "4e", 0.0329, 0.5982, 0.7303], ["F", "4e", 0.2517, 0.5571, 0.1703], ["F", "4e", 0.2696, 0.0305, 0.1321], ["F", "4e", 0.2725, 0.0578, 0.457], ["F", "4e", 0.2887, 0.5628, 0.4143], ["F", "4e", 0.4867, 0.2222, 0.3636]], "relaxed_in": "r²SCAN", "starting_structure": "a guess, made by putting other elements into another crystal's structure, and relaxing or resizing it with learned potentials"}, "values": {"gap_slope_with_pressure_meV_per_GPa": 2.7, "gap_slope_with_log_volume_eV": -0.11, "least_direct_gap_slope_with_log_volume_eV": -0.11, "hydrostatic_bulk_modulus_GPa": 40.4}, "ground_state": {"method": "r²SCAN", "program": "dft", "energy_above_hull_meV_per_atom": 0, "band_gap_eV": 4.63, "band_gap_with_spin_orbit_eV": 4.2, "magnetic_order": "none"}, "notes_on_the_results": {"notes": ["With 2% less and more volume (steps of 0.02 in ln V), and the shape and atoms relaxed, the pressure changes by +0.81 and −0.80 GPa, which is a bulk modulus of 40.4 GPa. Each 1% of volume changes a by 0.29%, b by 0.62% and c by 0.10%, and the angles too.", "The r²SCAN gap changes by +4 meV when squeezed and by 0 meV when stretched, so dE/d ln V is −0.11 eV and dE/dP is 2.7 meV per GPa. The two sides differ, so that slope is rough.", "The gap stays direct, so the least direct gap has nearly the same slope.", "A slope of under 1 eV in the volume is within the method's error, so even its sign is unsure.", "The remaining notes are on the crystal's structure and ground state.", "The ground state's band edges weren't searched for again with spin–orbit coupling, so its gap with that may be too wide."]}, "run_times": {"this_property": ["r²SCAN relaxation in a fixed cell, 9 runs (36 atoms, 72 k-points): from 35 s (3 steps) to 2.3 min (4 steps) on 16 vCPUs, summing to 11 min.", "r²SCAN single point with band energies, 3 runs (36 atoms, 24 k-points, bands at 32 k-points): 12 s each on 16 vCPUs (AMD EPYC), summing to 36 s.", "Together these used 3.1 vCPU-hours."]}}